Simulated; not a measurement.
{"formula": "Na6PbBr8", "space_group": "Fm-3m", "property": "band gap under pressure", "method": {"name": "r²SCAN+rVV10, from cells of slightly less and more volume with the shape and atoms relaxed, at 0 K", "program": "dft", "known_error": "In our tests of r²SCAN on nine mostly stiff crystals without moments, the gap's dE/d ln V was on average 1.0 eV from the measured one and its dE/dP 7 meV per GPa, though a soft crystal's error per GPa can be many times that."}, "notes": ["The slopes leave out spin–orbit coupling, which can change them.", "The remaining notes are on the crystal's structure and ground state.", "Without spin–orbit coupling, the gap in r²SCAN+rVV10 of a halide of Tl or Pb is typically about 10% too narrow.", "With spin–orbit coupling a gap in r²SCAN+rVV10 is usually too narrow, so it needn't be nearer the real one than the gap without."], "caution": "Some of these results are doubtful; see the notes after them.", "structure": {"cell": {"a": 11.863}, "sites": [["Na", "24d", 0, 0.25, 0.25], ["Pb", "4a", 0, 0, 0], ["Br", "8c", 0.25, 0.25, 0.25], ["Br", "24e", 0.2538, 0, 0]], "relaxed_in": "r²SCAN+rVV10", "starting_structure": "a calculated one from the Alexandria database"}, "values": {"gap_slope_with_pressure_meV_per_GPa": -52.9, "gap_slope_with_log_volume_eV": 1.06, "least_direct_gap_slope_with_log_volume_eV": 0.46, "hydrostatic_bulk_modulus_GPa": 20.1}, "ground_state": {"method": "r²SCAN+rVV10", "program": "dft", "energy_above_hull_meV_per_atom": 13, "band_gap_eV": 4.07, "band_gap_with_spin_orbit_eV": 3.35, "magnetic_order": "none"}, "notes_on_the_results": {"notes": ["With 2% less and more volume (steps of 0.02 in ln V), and the shape and atoms relaxed, the pressure changes by +0.43 and −0.38 GPa, which is a bulk modulus of 20.1 GPa.", "The r²SCAN+rVV10 gap changes by −22 meV when squeezed and by +21 meV when stretched, so dE/d ln V is 1.06 eV and dE/dP is −52.9 meV per GPa.", "The least direct gap changes by −9 meV when squeezed and by +9 meV when stretched, so its dE/d ln V is 0.46 eV and its dE/dP is −22.6 meV per GPa.", "A slope of under 1 eV in the volume is within the method's error, so even its sign is unsure."]}, "run_times": {"this_property": ["r²SCAN+rVV10 relaxation in a fixed cell, 3 runs (15 atoms, 5×5×5 k-mesh): from 6 s (2 steps) to 18 s (3 steps) on 16 vCPUs (Intel Xeon), summing to 32 s.", "r²SCAN+rVV10 single point with band energies, 3 runs (15 atoms, 3×3×3 k-mesh, bands at 10 k-points): 10 to 13 s each on 4 vCPUs (Intel Xeon), summing to 35 s.", "Together these used 11 vCPU-minutes."]}}